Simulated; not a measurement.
{"formula": "Ba3ThSe7", "space_group": "Imm2", "property": "lattice thermal conductivity", "of": {"temperature_K": 600}, "method": {"name": "the phonons' Boltzmann equation with three-phonon, four-phonon and isotope scattering, and wave-like tunnelling between branches, on forces from r²SCAN+rVV10", "program": "The DFT code, phono3py 4.13 and FourPhonon 1.3, with our own scripts for the force constants", "known_error": "In our test of r²SCAN near 300 K on 7 crystals with such strongly damped phonons, it was typically a factor of 1.4 from the measured value, and mostly too low."}, "notes": ["The crystal is taken as perfectly ordered, and any mixing of its elements on one kind of site, as in a solid solution, would usually lower the conductivity, and greatly if their masses differ widely.", "The conductivity is a mean over directions, for the perfect lattice as it is at 0 K, whether or not that survives to this temperature.", "The force constants were fitted to the forces in 128 randomly displaced supercells, with Born charges found by perturbation theory with r²SCAN.", "The strongest bonds set the cubic forces' share, which says little of a loosely held atom.", "The carriers' medians are weighted by the heat that each mode carries, and that of the free path needn't be the product of the other two. These medians follow whichever modes still carry the heat, so more scattering can raise them.", "Branches are counted from the lowest at each wavevector.", "The phonons' mesh has 770 wavevectors, and a listed mode's share of the heat is that of all its equivalent wavevectors together. The modes nearest Γ also stand for the longer waves that the mesh misses, so their shares, and those of the lowest frequencies, depend on the mesh.", "Tunnelling between branches is in the conductivity, and is left out of the shares of the heat and of the medians.", "An element's sites are numbered in the order in which the structure lists them.", "Wavevectors q are in the reciprocal axes of the conventional cell. After ≡ comes the shortest equivalent one.", "The vibrations are calculated without spin–orbit coupling, which can shift them with such heavy atoms.", "The remaining notes are on the crystal's structure and ground state.", "The gap in r²SCAN+rVV10 is typically 20 to 30% too narrow, by our tests."], "caution": "Some of these results are doubtful; see the notes after them.", "structure": {"cell": {"a": 5.825, "b": 12.484, "c": 9.534}, "sites": [["Ba", "2a", 0, 0, 0], ["Ba", "4d", 0, 0.2605, 0.2917], ["Th", "2b", 0, 0.5, 0.9072], ["Se", "2a", 0, 0, 0.3493], ["Se", "4c", 0.2955, 0, 0.699], ["Se", "4d", 0, 0.2664, 0.9479], ["Se", "4d", 0, 0.4046, 0.6113]], "relaxed_in": "r²SCAN+rVV10", "starting_structure": "a calculated one from the Materials Project"}, "values": {"conductivity_W_per_m_K": 0.81, "conductivity_by_axis_W_per_m_K": {"a": 0.92, "b": 0.8, "c": 0.71}, "isotopically_pure_conductivity_W_per_m_K": 0.81, "conductivity_in_100_nm_grains_W_per_m_K": 0.68, "conductivity_by_axis_within_one_100_nm_grain_W_per_m_K": {"a": 0.79, "b": 0.68, "c": 0.59}, "frequency_below_which_heat_is_carried_in_100_nm_grains_cm-1": {"50%": 38, "90%": 86}, "percent_of_heat_by_the_lowest_three_branches_in_100_nm_grains": 67, "lattice_thermal_diffusivity_mm2_per_s": 0.62, "isochoric_heat_capacity_MJ_per_m3_K": 1.3, "heat_carriers": {"median_free_path_nm": 11, "median_speed_km_per_s": 1.6, "median_lifetime_ps": 5.5, "percent_of_heat_capacity_that_carries_half_the_heat": 0.98}, "frequency_below_which_heat_is_carried_cm-1": {"50%": 31, "90%": 80}, "percent_of_heat_by_frequency_cm-1": {"0 to 20": 27, "20 to 40": 36, "40 to 60": 18, "60 to 80": 9, "80 to 100": 5, "100 to 120": 2, "over 120": 4}, "percent_of_heat_by_branch": {"1": 29, "2": 21, "3": 23, "4": 5, "5": 3, "6": 3, "7 to 33": 16}, "modes_that_carry_the_most_heat": [{"branch": 3, "at": "q = (1/11, 1/5, 1/7)", "equivalent_wavevectors": 8, "frequency_cm-1": 31, "speed_km_per_s": 3.2, "lifetime_ps": 11, "percent_of_heat": 3.2}, {"branch": 1, "at": "q = (0, 1/5, 0)", "equivalent_wavevectors": 2, "frequency_cm-1": 9, "speed_km_per_s": 1.6, "lifetime_ps": 92, "percent_of_heat": 2.3}, {"branch": 1, "at": "q = (1/11, 0, 0)", "equivalent_wavevectors": 2, "frequency_cm-1": 8, "speed_km_per_s": 1.6, "lifetime_ps": 97, "percent_of_heat": 2.3}, {"branch": 3, "at": "q = (1/11, 1/5, 0)", "equivalent_wavevectors": 4, "frequency_cm-1": 25, "speed_km_per_s": 3.2, "lifetime_ps": 12, "percent_of_heat": 1.9}, {"branch": 3, "at": "q = (0, 1/5, 1/7)", "equivalent_wavevectors": 4, "frequency_cm-1": 26, "speed_km_per_s": 3.4, "lifetime_ps": 10, "percent_of_heat": 1.9}, {"branch": 3, "at": "q = (1/11, 0, 1/7)", "equivalent_wavevectors": 4, "frequency_cm-1": 26, "speed_km_per_s": 3.4, "lifetime_ps": 10, "percent_of_heat": 1.9}, {"branch": 2, "at": "q = (1/11, 0, 0)", "equivalent_wavevectors": 2, "frequency_cm-1": 10, "speed_km_per_s": 1.9, "lifetime_ps": 56, "percent_of_heat": 1.7}, {"branch": 1, "at": "q = (0, 1/5, 1/7)", "equivalent_wavevectors": 4, "frequency_cm-1": 13, "speed_km_per_s": 1.7, "lifetime_ps": 38, "percent_of_heat": 1.7}], "heat_capacity_weighted_anharmonic_linewidth_percent_of_frequency": 4.8, "that_linewidth_without_four_phonon_scattering_percent": 2.7, "cubic_forces_at_classical_thermal_displacements_percent_of_harmonic": 30, "four_phonon_percent_of_heat_carrying_phonons_scattering": 13, "tunnelling_percent_of_conductivity": 21}, "ground_state": {"method": "r²SCAN+rVV10", "program": "dft", "energy_above_hull_meV_per_atom": 0, "magnetic_order": "none"}, "notes_on_the_results": {"notes": ["The conductivity would be 13% higher without four-phonon scattering, and unchanged in the relaxation-time approximation.", "Our own correction for the longest sound waves, which phono3py's mesh samples poorly, gives 10% of the conductivity.", "The grains' walls are taken to scatter every phonon. The conductivity in grains includes 0.17 W/(m K) of tunnelling, which was calculated again with the walls' scattering added to the modes' widths. The values by axis within one grain include tunnelling.", "Tunnelling isn't calculated again for the mean values without four-phonon scattering and with one isotope of each element, but is held at 0.17 W/(m K).", "By the fitted force constants, the lowest optical mode at Γ is 54 cm⁻¹, with 84% of its kinetic energy on Se (59% on Se4 and 11% on Se2) and 16% on Ba (15% on Ba2); and the lowest mode of the waves that double the cell, at the zone-boundary point q = (0, 0, 1) ≡ (0, 1, 0), is 33 cm⁻¹, moving the atoms mostly along a, with 56% of its kinetic energy on Se (25% on Se2 and 16% on Se4) and 44% on Ba (28% on Ba2 and 17% on Ba1). Under 40 cm⁻¹ the fit can be off by tens of cm⁻¹, and can hide a weak instability. A mode can be low because its atoms are heavy, so these shares needn't show which atom is held most loosely.", "At 600 K its phonons are strongly damped. Heat then also shifts their frequencies, which is left out, and can change the value by a third or more.", "A separate calculation of its harmonic spectrum, by frozen waves, found no imaginary mode at its own wavevectors."]}, "run_times": {"this_property": ["Drawing of randomly displaced supercells: 1 s on 4 vCPUs (Intel Xeon).", "r²SCAN+rVV10 single point, 122 runs: from 7 s (44 atoms, 4 k-points) to 35 s (55 atoms, 9 k-points) on 16 vCPUs (AMD EPYC), summing to 33 min.", "r²SCAN+rVV10 single point, 10 runs (33 atoms, 4 k-points): 23 to 27 s each on 4 vCPUs (AMD EPYC), summing to 4.2 min.", "r²SCAN DFPT permittivity and Born charges with their ground state (11 atoms, 72 k-points, further k-points of its own for the field's response): 35 s on 16 vCPUs (AMD EPYC).", "phono3py and FourPhonon, phonon Boltzmann transport with three-phonon scattering and randomly sampled four-phonon processes, after a fit of force constants to given forces (11 atoms, 770 three-phonon q-points): 3.2 min on 16 vCPUs (AMD EPYC).", "Together these used 10 vCPU-hours."]}}